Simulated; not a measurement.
{"formula": "U(C2O4)2·2H2O", "space_group": "C2/c", "property": "a calculation that gave no result", "of": {"calculation": "harmonic phonons", "settings": {"functional": "r2SCAN", "listed": true}}, "method": {"name": "harmonic phonons, for the crystal as relaxed in r²SCAN+rVV10", "program": "dft"}, "notes": ["The remaining notes are on the crystal's structure and ground state.", "A partly filled 5f shell has several states in r²SCAN, and a calculation can end in one that is up to 0.1 eV per atom above the lowest, with another gap and another ranking of the magnetic orders.", "The ground state's moments on uranium are the spins alone, without the orbital moments that spin–orbit coupling brings. The real moments on uranium, and their order, may be quite different, or they may vanish.", "r²SCAN puts the filled 5f levels of uranium too high and the empty ones too low, so the real gap may be much wider than r²SCAN's, as it was by 1.5 to 2 eV in our tests of three dioxides.", "With spin–orbit coupling a gap in r²SCAN+rVV10 is usually too narrow, so it needn't be nearer the real one than the gap without.", "r²SCAN+rVV10 can choose the wrong magnetic order, or give one to a crystal that really has none."], "caution": "The crystal's structure or ground state is in some doubt; see the notes after the results.", "structure": {"cell": {"a": 9.986, "b": 8.456, "c": 9.539, "beta": 89.85}, "sites": [["U", "4e", 0, 0.2458, 0.25], ["H", "8f", 0.2117, 0.1332, 0.7699], ["H", "8f", 0.2055, 0.2559, 0.6443], ["C", "8f", 0.0531, 0.4558, 0.5418], ["C", "8f", 0.067, 0.0337, 0.9749], ["O", "8f", 0.0912, 0.325, 0.4952], ["O", "8f", 0.0938, 0.4773, 0.1508], ["O", "8f", 0.1063, 0.0139, 0.3564], ["O", "8f", 0.1252, 0.1278, 0.0545], ["O", "8f", 0.2462, 0.2732, 0.2711]], "relaxed_in": "r²SCAN+rVV10", "starting_structure": "a measured one from the Crystallography Open Database"}, "ground_state": {"method": "r²SCAN+rVV10", "program": "dft", "energy_above_hull_meV_per_atom": 60, "magnetic_order": "ferromagnetic", "kind_of_order_is_decided_in_this_method": false}, "notes_on_the_results": {"notes": ["It was stopped before it finished.", "The remaining notes are on the crystal's structure and ground state.", "The magnetic order is undecided, since the lowest states are too close to rank with confidence.", "The gap depends on the order: in r²SCAN+rVV10 and on the same k-points, another state, with opposed spins and no net moment, has a gap that is 0.13 eV wider."]}, "run_times": {"this_calculation": ["r²SCAN+rVV10 single point, 82 runs (spin-polarised): from 4.0 min (38 atoms, 192 k-points) to 2.0 h (76 atoms, 96 k-points) on 16 vCPUs, summing to 69 h.", "r²SCAN+rVV10 single point, 28 runs (spin-polarised): from 7.2 min (38 atoms, 192 k-points) to 1.7 h (76 atoms, 96 k-points) on 32 vCPUs, summing to 23 h.", "r²SCAN+rVV10 single point, with its SCF unconverged, 199 runs (spin-polarised): from 12 min (38 atoms, 192 k-points) to 4.4 h (76 atoms, 96 k-points) on 16 vCPUs, summing to 261 h.", "PBEsol+U single point (38 atoms, 30 k-points, spin-polarised): 17 s on 16 vCPUs (AMD EPYC).", "PBEsol+U search for the lowest filling of the orbitals (38 atoms, 8 k-points, spin-polarised, light settings): 3.2 min on 4 vCPUs (Intel Xeon).", "Together these used 6020 vCPU-hours."]}}